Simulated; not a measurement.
{"formula": "La2Ag4InGa3", "space_group": "P-4m2", "property": "Bader charges", "method": {"name": "r²SCAN, with Bader's analysis of the density", "program": "our DFT code", "known_error": "In our tests on over 100 crystals, our DFT code's and VASP's mean charges of an element differed by 0.01 e in the median, and by about 0.3 e at most, in perchlorates, where our DFT code's match a calculation with all the electrons."}, "notes": ["Sites are numbered by element in the order of the structure's list, and are given only where an element's atoms differ by 0.05 e or more.", "A Bader charge is not an oxidation state: in a salt it's usually smaller, and in an alloy it also counts how the atoms share the space.", "Our own script averages the atoms' charges, and gives any maximum of the density on a bond between two like atoms of a non-metal or metalloid to those atoms.", "Electrons between the atoms, as in an electride, count as an atom's unless the density has a maximum there."], "structure": {"cell": {"a": 4.451, "c": 11.077}, "sites": [["La", "2g", 0, 0.5, 0.2403], ["Ag", "1a", 0, 0, 0], ["Ag", "1b", 0.5, 0.5, 0], ["Ag", "2g", 0, 0.5, 0.643], ["In", "1c", 0.5, 0.5, 0.5], ["Ga", "1d", 0, 0, 0.5], ["Ga", "2g", 0, 0.5, 0.872]], "relaxed_in": "r²SCAN", "starting_structure": "a calculated one from the Alexandria database"}, "values": {"mean_charges_e": {"La": 1.58, "Ag": -0.69, "In": 0.07, "Ga": -0.15}, "charges_of_unlike_sites_e": {"Ag1": -0.57, "Ag2": -0.56, "Ag3": -0.82}, "mean_basin_volumes_Å3": {"La": 23.8, "Ag": 22.7, "In": 22.6, "Ga": 19.4}}, "ground_state": {"method": "r²SCAN", "program": "our DFT code", "energy_above_hull_meV_per_atom": 59, "magnetic_order": "none"}, "run_times": {"this_property": ["Our DFT code, r²SCAN single point with Bader charges (10 atoms, 384 k-points): 45 s on 4 vCPUs (AMD EPYC)."]}}